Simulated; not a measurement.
{"formula": "CuAl", "space_group": "C2/m", "property": "Bader charges", "method": {"name": "r²SCAN, with Bader's analysis of the density", "program": "our DFT code", "known_error": "In our tests on over 100 crystals, our DFT code's and VASP's mean charges of an element differed by 0.01 e in the median, and by about 0.3 e at most, in perchlorates, where our DFT code's match a calculation with all the electrons."}, "notes": ["Sites are numbered by element in the order of the structure's list, and are given only where an element's atoms differ by 0.05 e or more.", "A Bader charge is not an oxidation state: in a salt it's usually smaller, and in an alloy it also counts how the atoms share the space.", "Our own script averages the atoms' charges, and gives any maximum of the density on a bond between two like atoms of a non-metal or metalloid to those atoms.", "Electrons between the atoms, as in an electride, count as an atom's unless the density has a maximum there."], "structure": {"cell": {"a": 11.996, "b": 4.06, "c": 6.862, "beta": 124.99}, "sites": [["Cu", "2a", 0, 0, 0], ["Cu", "4i", 0.1085, 0, 0.4454], ["Cu", "4i", 0.2578, 0, 0.2753], ["Al", "2d", 0, 0.5, 0.5], ["Al", "4i", 0.1557, 0, 0.8499], ["Al", "4i", 0.3771, 0, 0.7584]], "relaxed_in": "r²SCAN", "starting_structure": "a measured one from the Crystallography Open Database"}, "values": {"mean_charges_e": {"Cu": -1.47, "Al": 1.47}, "charges_of_unlike_sites_e": {"Cu1": -1.29, "Cu2": -1.34, "Cu3": -1.69, "Al1": 1.45, "Al2": 1.42, "Al3": 1.54}, "mean_basin_volumes_Å3": {"Cu": 18.3, "Al": 9.0}}, "ground_state": {"method": "r²SCAN", "program": "our DFT code", "energy_above_hull_meV_per_atom": 0, "magnetic_order": "none"}, "run_times": {"this_property": ["Our DFT code, r²SCAN single point with Bader charges (10 atoms, 672 k-points): 14 s on 16 vCPUs (AMD EPYC)."]}}